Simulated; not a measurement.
{"formula": "C12H15ClN2O2S", "space_group": "P-1", "property": "electric field gradients and quadrupole couplings", "method": {"name": "r²SCAN+rVV10", "program": "dft", "known_error": "In our tests on 74 crystals, 83 quadrupole couplings of various elements lay typically 10% from the measured ones, and within 25% four times in five, though small ones can be far off."}, "notes": ["The gradients are for atoms at rest. Vzz is the tensor's principal value of largest size. A coupling is the size of eQVzz/h, for the isotope's tabulated quadrupole moment Q (Stone, IAEA, INDC(NDS)-0833, 2021). A site's number counts its element's sites in the structure's order.", "Our tests had no ²H, and no ¹⁴N in a molecule. Where water or a CH₃, NH₃ or NH₄ group turns, a measured coupling is an average, and can be far smaller.", "The remaining notes are on the crystal's structure and ground state.", "In a crystal of molecules, the gap in r²SCAN+rVV10 was typically 35 to 45% narrower than by G₀W₀ in our tests."], "caution": "Some of these results are doubtful; see the notes after them.", "structure": {"cell": {"a": 7.117, "b": 8.579, "c": 11.458, "alpha": 70.01, "beta": 78.21, "gamma": 71.57}, "sites": [["C", "2i", 0.0453, 0.262, 0.2478], ["C", "2i", 0.1339, 0.2387, 0.4551], ["C", "2i", 0.138, 0.158, 0.3673], ["C", "2i", 0.212, 0.14, 0.5668], ["C", "2i", 0.2203, -0.0188, 0.3928], ["C", "2i", 0.2409, 0.7195, 0.0641], ["C", "2i", 0.2387, 0.896, 0.973], ["C", "2i", 0.2929, 0.9633, 0.5944], ["C", "2i", 0.2958, 0.8847, 0.506], ["C", "2i", 0.3771, 0.5668, 0.3413], ["C", "2i", 0.4185, 0.2906, 0.967], ["C", "2i", 0.4638, 0.5064, 0.2265], ["H", "2i", 0.066, 0.3758, 0.4355], ["H", "2i", 0.1238, 0.7258, 0.1418], ["H", "2i", 0.1414, 0.931, 0.9009], ["H", "2i", 0.1353, 0.291, 0.0284], ["H", "2i", 0.1618, 0.4482, 0.8796], ["H", "2i", 0.2009, 0.9941, 0.0207], ["H", "2i", 0.222, 0.6332, 0.0181], ["H", "2i", 0.2199, 0.9215, 0.3236], ["H", "2i", 0.2195, 0.6355, 0.337], ["H", "2i", 0.3519, 0.8893, 0.6828], ["H", "2i", 0.3546, 0.7464, 0.527], ["H", "2i", 0.3895, 0.4154, 0.2213], ["H", "2i", 0.3773, 0.5579, 0.7708], ["H", "2i", 0.3877, 0.4568, 0.4255], ["H", "2i", 0.4577, 0.6511, 0.3491], ["O", "2i", 0.0261, 0.5786, 0.7686], ["O", "2i", 0.0455, 0.1837, 0.1723], ["N", "2i", 0.228, 0.3457, 0.9537], ["N", "2i", 0.4363, 0.6506, 0.1116], ["S", "2i", 0.4944, 0.8762, 0.9003], ["Cl", "2i", 0.2041, 0.2424, 0.6765]], "relaxed_in": "r²SCAN+rVV10", "starting_structure": "a measured one from the Crystallography Open Database"}, "values": {"sites": {"C1": {"Vzz_1e21_V_per_m2": 3.69, "asymmetry": 0.23}, "C2": {"Vzz_1e21_V_per_m2": 2.73, "asymmetry": 0.21}, "C3": {"Vzz_1e21_V_per_m2": 2.69, "asymmetry": 0.32}, "C4": {"Vzz_1e21_V_per_m2": -3.59, "asymmetry": 0.82}, "C5": {"Vzz_1e21_V_per_m2": 3.23, "asymmetry": 0.02}, "C6": {"Vzz_1e21_V_per_m2": 3.27, "asymmetry": 0.35}, "C7": {"Vzz_1e21_V_per_m2": 3.06, "asymmetry": 0.45}, "C8": {"Vzz_1e21_V_per_m2": 2.58, "asymmetry": 0.25}, "C9": {"Vzz_1e21_V_per_m2": 2.85, "asymmetry": 0.16}, "C10": {"Vzz_1e21_V_per_m2": 0.9, "asymmetry": 0.23}, "C11": {"Vzz_1e21_V_per_m2": 2.3, "asymmetry": 0.46}, "C12": {"Vzz_1e21_V_per_m2": 3.58, "asymmetry": 0.24}, "H1": {"Vzz_1e21_V_per_m2": 2.86, "asymmetry": 0.04, "isotope": "2H", "quadrupole_coupling_size_MHz": 0.198, "highest_NQR_line_MHz": 0.15}, "H2": {"Vzz_1e21_V_per_m2": 2.67, "asymmetry": 0.07, "isotope": "2H", "quadrupole_coupling_size_MHz": 0.184, "highest_NQR_line_MHz": 0.141}, "H3": {"Vzz_1e21_V_per_m2": 2.67, "asymmetry": 0.04, "isotope": "2H", "quadrupole_coupling_size_MHz": 0.185, "highest_NQR_line_MHz": 0.14}, "H4": {"Vzz_1e21_V_per_m2": 2.47, "asymmetry": 0.19, "isotope": "2H", "quadrupole_coupling_size_MHz": 0.171, "highest_NQR_line_MHz": 0.136}, "H5": {"Vzz_1e21_V_per_m2": 2.11, "asymmetry": 0.19, "isotope": "2H", "quadrupole_coupling_size_MHz": 0.146, "highest_NQR_line_MHz": 0.116}, "H6": {"Vzz_1e21_V_per_m2": 2.67, "asymmetry": 0.03, "isotope": "2H", "quadrupole_coupling_size_MHz": 0.185, "highest_NQR_line_MHz": 0.14}, "H7": {"Vzz_1e21_V_per_m2": 2.62, "asymmetry": 0.06, "isotope": "2H", "quadrupole_coupling_size_MHz": 0.181, "highest_NQR_line_MHz": 0.138}, "H8": {"Vzz_1e21_V_per_m2": 2.91, "asymmetry": 0.04, "isotope": "2H", "quadrupole_coupling_size_MHz": 0.201, "highest_NQR_line_MHz": 0.152}, "H9": {"Vzz_1e21_V_per_m2": 2.77, "asymmetry": 0.03, "isotope": "2H", "quadrupole_coupling_size_MHz": 0.191, "highest_NQR_line_MHz": 0.145}, "H10": {"Vzz_1e21_V_per_m2": 2.88, "asymmetry": 0.08, "isotope": "2H", "quadrupole_coupling_size_MHz": 0.199, "highest_NQR_line_MHz": 0.153}, "H11": {"Vzz_1e21_V_per_m2": 2.91, "asymmetry": 0.06, "isotope": "2H", "quadrupole_coupling_size_MHz": 0.201, "highest_NQR_line_MHz": 0.154}, "H12": {"Vzz_1e21_V_per_m2": 2.63, "asymmetry": 0.08, "isotope": "2H", "quadrupole_coupling_size_MHz": 0.182, "highest_NQR_line_MHz": 0.14}, "H13": {"Vzz_1e21_V_per_m2": 2.63, "asymmetry": 0.1, "isotope": "2H", "quadrupole_coupling_size_MHz": 0.182, "highest_NQR_line_MHz": 0.141}, "H14": {"Vzz_1e21_V_per_m2": 2.82, "asymmetry": 0.02, "isotope": "2H", "quadrupole_coupling_size_MHz": 0.195, "highest_NQR_line_MHz": 0.147}, "H15": {"Vzz_1e21_V_per_m2": 2.78, "asymmetry": 0.03, "isotope": "2H", "quadrupole_coupling_size_MHz": 0.192, "highest_NQR_line_MHz": 0.146}, "O1": {"Vzz_1e21_V_per_m2": -12.9, "asymmetry": 0.48, "isotope": "17O", "quadrupole_coupling_size_MHz": 7.99, "highest_NQR_line_MHz": 2.3}, "O2": {"Vzz_1e21_V_per_m2": -13.3, "asymmetry": 0.49, "isotope": "17O", "quadrupole_coupling_size_MHz": 8.21, "highest_NQR_line_MHz": 2.36}, "N1": {"Vzz_1e21_V_per_m2": -4.71, "asymmetry": 0.99, "isotope": "14N", "quadrupole_coupling_size_MHz": 2.33, "highest_NQR_line_MHz": 2.32}, "N2": {"Vzz_1e21_V_per_m2": -8.81, "asymmetry": 0.11, "isotope": "14N", "quadrupole_coupling_size_MHz": 4.35, "highest_NQR_line_MHz": 3.38}, "S": {"Vzz_1e21_V_per_m2": -23.3, "asymmetry": 0.79, "isotope": "33S", "quadrupole_coupling_size_MHz": 39.1, "highest_NQR_line_MHz": 21.5}, "Cl": {"Vzz_1e21_V_per_m2": 33.7, "asymmetry": 0.12, "Vzz_axis": "towards a neighbouring C", "isotope": "35Cl", "quadrupole_coupling_size_MHz": 66.7, "highest_NQR_line_MHz": 33.4}}}, "ground_state": {"method": "r²SCAN+rVV10", "program": "dft", "energy_above_hull_meV_per_atom": 194, "magnetic_order": "none"}, "notes_on_the_results": {"notes": ["By Löwdin's projections, Cl's p orbital along the axis of Vzz holds 1.28 electrons, and the two across it 1.93 each on average. These counts move charge from anions to cations, so they compare only between sites with like neighbours, and to about 0.03 electron. In our tests such counts followed large changes of a gradient, but not always those of about 10%.", "Where the asymmetry is near 1, Vzz's sign and axis say little.", "The remaining notes are on the crystal's structure and ground state.", "Its volume ends 8% smaller than in the measured structure from which it began. The calculation leaves out thermal and zero-point expansion."]}, "run_times": {"this_property": ["r²SCAN+rVV10 single point with electric field gradients (66 atoms, 72 k-points): 17 s on 16 vCPUs (AMD EPYC).", "r²SCAN+rVV10 single point (66 atoms, 72 k-points): 74 s on 16 vCPUs (Intel Xeon).", "Together these used 24 vCPU-minutes."]}}